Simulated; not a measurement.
{"formula": "Zr6AuTe2", "space_group": "P-62m", "property": "orbital make-up of the electronic states", "method": {"name": "r²SCAN, with Löwdin's projections of the states", "program": "our DFT code", "known_error": "In our tests on 61 crystals, our DFT code and VASP agreed within 0.05 eV on a centre and 1 point on a share nine times in ten, but another choice of orbitals often changes a share by 10 to 60% of itself, and typically moves a centre by 0.1 eV, or by 0.3 for an early metal's d and 0.7 for a metal's p."}, "notes": ["Our DFT code projects the states on free atoms' orbitals, made orthogonal by Löwdin's method, and our own script averages over energy, so counts and shares are approximate.", "A shell's centre is the mean energy of the middle 80% of its filled states, over all its element's atoms, and its marks are the means around their 10% and 90% points. Its count includes its share of the bonds, so a formally empty shell has one too.", "Energies are from the Fermi level, and states are counted down to −12 eV, or −17 for Zr 4d, Te 5s and Te 5p. A shell may have gaps between its marks, so its centre is a mean and needn't be a level. Weight in a distant band can pull a mark far out, and the centre too.", "Densities of states are of both spins, and are converged to about 5%, except beside narrow peaks and in dips. Those at the Fermi level are averaged over about 0.1 eV, so beside a steep edge they take in its tail.", "The rest of the states lies in shells that aren't named, such as most elements' outer s, or in no orbital, as between the atoms. Most metals' empty p shells aren't projected on, so their neighbours' counts and shares take in part of that weight.", "These states are calculated without spin–orbit coupling, which would split Au 5d and Te 5p."], "values": {"filled_shells": {"Zr 4d": {"electrons_per_atom": 3.2, "centre_eV": -1.97, "lower_mark_eV": -5.7, "upper_mark_eV": -0.5}, "Au 5d": {"electrons_per_atom": 9.3, "centre_eV": -5.89, "lower_mark_eV": -6.2, "upper_mark_eV": -5.3}, "Te 5s": {"electrons_per_atom": 1.6, "centre_eV": -13.26, "lower_mark_eV": -13.6, "upper_mark_eV": -11.9}, "Te 5p": {"electrons_per_atom": 4.2, "centre_eV": -5.22, "lower_mark_eV": -6.4, "upper_mark_eV": -3.4}}, "states_at_the_fermi_level_per_eV_per_atom": 0.49, "mean_states_per_eV_per_atom_in_ranges_from_the_fermi_level": {"−1.5 to 0 eV": 0.9, "−0.3 to 0 eV": 0.42, "0 to 0.3 eV": 0.74, "0 to 1.5 eV": 0.83}, "shares_at_the_fermi_level_percent": {"Zr 4d": 83, "Au 5d": 4, "Te 5p": 2, "the rest": 10}, "states_at_the_fermi_level_per_eV_per_atom_of_its_element": {"Zr 4d": 0.61, "Au 5d": 0.18, "Te 5s": 0.011, "Te 5p": 0.05}}, "structure": {"cell": {"a": 7.727, "c": 3.87}, "sites": [["Zr", "3f", 0.4105, 0, 0], ["Zr", "3g", 0.7489, 0, 0.5], ["Au", "1a", 0, 0, 0], ["Te", "2d", "1/3", "2/3", 0.5]], "relaxed_in": "r²SCAN", "starting_structure": "a calculated one from the Alexandria database"}, "ground_state": {"method": "r²SCAN", "program": "our DFT code", "energy_above_hull_meV_per_atom": 0, "magnetic_order": "none"}, "notes_on_the_results": {"notes": ["Within 1.5 eV of the Fermi level the density of states, per eV and atom and averaged over about 0.1 eV, is highest (1.31) at −1.00 eV. It stays above half of that from −1.98 to −0.43 eV, which reaches beyond those 1.5 eV. Within 1.5 eV of the Fermi level it is lowest (0.40) at −0.10 eV."]}, "run_times": {"this_property": ["Our DFT code, r²SCAN single point with density of states (9 atoms, 324 k-points, 1,700-point k-mesh for the density of states): 25 s on 16 vCPUs (AMD EPYC)."]}}